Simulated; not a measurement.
{"formula": "LaSnSbO6", "space_group": "P312", "property": "second-order optical susceptibility", "method": {"name": "r²SCAN perturbation theory to third order, for the electrons at low frequency with the ions held", "program": "The DFT code, with our own scripts for the figures over directions", "known_error": "In our tests on 17 crystals with gaps over 1.5 eV in r²SCAN, a main entry was typically 15% from the one measured with infrared light and at worst 3 times it, in NaNO₂, and small entries were far rougher."}, "notes": ["The response has local fields but no excitons, and keeps r²SCAN's own gap, which is about 4.0 eV on its k-mesh, though a mesh can miss the band edges.", "d is half of χ⁽²⁾, in Voigt's notation with x along a and z along c. Symmetry, and Kleinman's at low frequency, gives the entries that aren't listed, and all change sign in the inverted crystal.", "A powder's d is Kurtz and Perry's root mean square over orientations, which ignores phase matching. The largest d is a size, without its sign.", "Miller's ratio is the powder's d over the cube of the mean linear susceptibility.", "A direction in square brackets is a lattice vector's.", "The values leave out spin–orbit coupling.", "The remaining notes are on the crystal's structure and ground state.", "The gap in r²SCAN is typically 20 to 30% too narrow, by our tests."], "structure": {"cell": {"a": 5.343, "c": 5.206}, "sites": [["La", "1a", 0, 0, 0], ["Sn", "1d", "1/3", "2/3", 0.5], ["Sb", "1f", "2/3", "1/3", 0.5], ["O", "6l", 0.3731, 0.0105, 0.2858]], "relaxed_in": "r²SCAN", "starting_structure": "a calculated one, made by putting other elements into a structure from the Materials Project or the Crystallography Open Database and relaxing it with the learned potential PET-OMat"}, "values": {"powder_d_pm_per_V": 0.17, "largest_d_with_pump_and_harmonic_polarised_alike_pm_per_V": 0.24, "light_polarised_for_that_d": "along [1 −1 0]", "d_pm_per_V": {"d22": -0.24}, "refractive_indices_for_light_polarised": {"across c": 1.946, "along c": 1.869}, "miller_ratio_pm_per_V": 0.009}, "ground_state": {"method": "r²SCAN", "program": "dft", "energy_above_hull_meV_per_atom": 0, "magnetic_order": "none"}, "run_times": {"this_property": ["r²SCAN DFPT Raman tensors and χ⁽²⁾ with their ground state (9 atoms, 3×3×3 k-mesh, 4×4×4 k-mesh for the density and further k-points of its own for the field's response): 6 s on one H100 GPU."]}}